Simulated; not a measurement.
{"subject": "Diffusion of one W adatom at a B step (with a triangular microfacet) of Ir(111)", "series": ["Adatoms at a B step (with a triangular microfacet) of Ir(111), in which the adatom changes", "W adatoms at a B step (with a triangular microfacet) of metals' close-packed faces, in which the substrate's metal changes"], "substrate": "The cell has Ir₉₆ and one adatom, in 10.84 × 12.72 Å at 90°, and is 24.9 Å high. It was cut from the fcc crystal (a = 3.834 Å in r²SCAN+rVV10), with close-packed rows along x, and its lowest 48 atoms are held. The slab is the vicinal (3 3 2) face, whose straight steps have no kinks and lie only five or six rows apart. The clean slab was relaxed in each semilocal method, also from one random shake, which found nothing lower by over 0.02 eV. No other reconstruction was tried, whatever the real face does.", "method": {"r²SCAN+rVV10": "Plane-wave PAW in the DFT code, with a cutoff of 570 eV (the middle of a smooth one), 3 × 3 k-points centred on Γ, Gaussian smearing of 0.15 eV extrapolated to zero, and a dipole correction. Spin is collinear, with a free moment. Each site and saddle is converged to 0.03 eV/Å on DFT's own forces, and each saddle's DFT curvature along its path is negative or nearly zero, unless a doubt says otherwise. Forces had an SCF tolerance of 1e-6 eV an atom, which is looser than the default. Each energy had the default, and the program's search for lower electronic states.", "PBEsol": "Converged in the same way at its own lattice constant (-0.1%), with a cutoff of 420 eV. Its points began at r²SCAN+rVV10's, and it had no search of its own for other sites or paths.", "RPBE": "Converged in the same way at its own lattice constant (+1.4%), with a cutoff of 420 eV. r²SCAN+rVV10's points didn't give its barriers, so it had a search of its own, from those paths.", "search": "The learned potential PET-MAD-S v1.6.0 and then PET-OMAD-S v1.0.0, corrected to this case's 47 r²SCAN+rVV10 points, proposed the structures. From 19 unlike places it found 8 sites and traced 7 paths between sites, and 2 exchanges with one surface atom, of which DFT followed the lowest if it came within about 0.6 eV of the hops. Every energy here is DFT's, but which sites a saddle joins, and the stability of each point in other directions, rest on that corrected potential.", "left_out": "The energies have no zero-point or thermal part, and no spin–orbit coupling. The cell is neutral, and the surface has no defects but those named."}, "known_errors": ["Against 5 measured barriers along steps, r²SCAN+rVV10's median error is 35% (0.27 eV), and against 10 measured Ehrlich–Schwoebel barriers it is 0.15 eV (120% of their mean size), with 0.68 eV the worst. PBEsol's are 39% and 136%, and RPBE's 30% and 98%. Always guessing the median measured value would err by 18% and 0.05 eV (44%), so both miss our marks. It was noticed afterwards that one measured descent probably counts from a trap at the step's brink. Counted so, r²SCAN+rVV10's median error falls to 0.10 eV (85%), which still misses. Real steps have kinks, at which descent can be easier. On flat faces, mostly of metals, r²SCAN+rVV10's barriers have a median error of 26% against 87 measurements, which misses our mark of 20%.", "Against 26 measured adsorption energies of metal atoms, nearly all on metals, r²SCAN+rVV10's median error is 26% (0.53 eV; always guessing the measured median gives 15%), and it binds too strongly in 21. That misses our mark of 10%.", "A harder search from other starts, begun on another potential, was made for 7 random cases of this sort (1 slower one had not ended, and may do worse). It changed none of 27 barriers by over 0.03 eV, and 1 more had a value in only one of the searches. Rearranged structures are only met by chance, and it met one over 0.1 eV below the usual search's lowest in none of those cases.", "In 4 random cases at steps, one more layer with a finer k-mesh and more vacuum changed barriers by a mean of 0.02 eV (4% of their mean size) and at most 0.05 eV, and adsorption energies by a mean of 0.01 eV (1% or less of their mean size) and at most 0.01 eV. It changed one case's Ehrlich–Schwoebel barriers by more, from +0.09 to -0.06 eV by a hop, and from -0.07 to -0.16 by exchange. Wider terraces weren't tried. "], "meanings": "An adsorption energy is from the clean slab and the free atom, and is negative where the atom binds. The terrace's hop runs along the step, between the first and second rows behind the edge's own. A barrier for descending counts from the lowest site at the brink, or from the terrace's if the brink has none. An Ehrlich–Schwoebel barrier is the descent's saddle less that of the terrace's hop. In an exchange the adatom takes the place of an atom of the edge, and pushes it out to the step's foot. Exchange on the terrace and along the foot isn't covered, though on some (100) faces it is the terrace's easier move.", "doubts": ["Some of these results are doubtful; see the notes after them."], "energies_eV": {"barrier for hopping on the terrace": {"r²SCAN+rVV10": 0.664, "PBEsol": 0.662, "RPBE": 0.638}, "barrier for hopping along the step's foot": {"r²SCAN+rVV10": 1.037, "PBEsol": 1.062, "RPBE": 0.85}, "barrier for descending by a hop": {"r²SCAN+rVV10": 0.537, "PBEsol": 0.662, "RPBE": 0.583}, "Ehrlich–Schwoebel barrier, by a hop": {"r²SCAN+rVV10": 0.243, "PBEsol": 0.299, "RPBE": 0.229}, "barrier for descending by exchange": {"r²SCAN+rVV10": 0.371, "PBEsol": 0.38, "RPBE": 0.395}, "Ehrlich–Schwoebel barrier, by exchange": {"r²SCAN+rVV10": 0.077, "PBEsol": 0.018, "RPBE": 0.04}, "energy at the step's foot, from the terrace": {"r²SCAN+rVV10": -1.123, "PBEsol": -1.129, "RPBE": -0.846}, "adsorption energy at the step's foot": {"r²SCAN+rVV10": -7.849, "PBEsol": -8.62, "RPBE": -7.07}, "adsorption energy in the rearranged structure": {"r²SCAN+rVV10": -8.123}}, "agreement_between_methods": ["The barrier for hopping along the step's foot spans 0.212 eV among these 3 methods, or 22% of their mean size.", "The adsorption energy at the step's foot spans 1.550 eV among these 3 methods, or 20% of their mean size.", "Of descent by a hop and descent by exchange, descent by exchange is lower in r²SCAN+rVV10, PBEsol and RPBE.", "They agree on the sign of each energy that more than one of them gives."], "rates_per_second": {"about": "At 25, 100, 250 and 400 °C, for crossing one copy of that saddle from the site that its barrier counts from, by transition-state theory with no tunnelling or recrossing. Every method takes r²SCAN+rVV10's prefactors, which treat the adatom alone, on a held slab, as a quantum harmonic oscillator. The prefactors haven't been checked against measurements, and an error of 0.1 eV in a barrier changes a rate 49-fold at 25 °C and 5.6-fold at 400 °C.", "hopping on the terrace": {"prefactor": "3.0e12, 3.0e12, 3.0e12, 3.0e12 (from vibrations of 3.5, 3.6 and 6.4 THz at the site, and 4.3 and 6.1 THz across the saddle)", "r²SCAN+rVV10": "1.8e1, 3.3e3, 1.2e6, 3.2e7", "PBEsol": "2.0e1, 3.5e3, 1.3e6, 3.3e7", "RPBE": "5.0e1, 7.3e3, 2.2e6, 5.1e7", "fastest_over_slowest": "2.8, 2.2, 1.8, 1.6"}, "hopping along the step's foot": {"prefactor": "3.0e12, 3.0e12, 3.0e12, 3.0e12 (assumed to be that for hopping on the terrace, so these rates may be tenfold off or more)", "r²SCAN+rVV10": "9.0e-6, 3.0e-2, 3.1e2, 5.2e4", "PBEsol": "3.4e-6, 1.4e-2, 1.8e2, 3.4e4", "RPBE": "1.3e-2, 1.0e1, 2.0e4, 1.3e6", "fastest_over_slowest": "3.8e3, 7.3e2, 1.1e2, 39"}, "descending by a hop": {"prefactor": "2.5e12, 2.5e12, 2.5e12, 2.5e12 (from vibrations of 2.6, 3.7 and 6.2 THz at the site, and 4.1 and 5.8 THz across the saddle)", "r²SCAN+rVV10": "2.1e3, 1.4e5, 1.7e7, 2.3e8", "PBEsol": "1.6e1, 2.8e3, 1.0e6, 2.7e7", "RPBE": "3.5e2, 3.3e4, 6.0e6, 1.1e8", "fastest_over_slowest": "1.3e2, 49, 16, 8.6"}, "descending by exchange": {"prefactor": "3.0e12, 3.0e12, 3.0e12, 3.0e12 (assumed to be that for hopping on the terrace, so these rates may be tenfold off or more)", "r²SCAN+rVV10": "1.6e6, 3.0e7, 8.1e8, 5.0e9", "PBEsol": "1.1e6, 2.2e7, 6.6e8, 4.3e9", "RPBE": "6.4e5, 1.4e7, 4.7e8, 3.3e9", "fastest_over_slowest": "2.5, 2.1, 1.7, 1.5"}}, "sites_and_saddles_in_r²SCAN+rVV10": {"terrace site": {"nearest_neighbours_A": "3 Ir at 2.34", "distance_beyond_the_edge's_row_A": -3.81, "height_over_the_edge's_row_A": 1.82, "most_displaced_atom_of_the_slab": "Ir, by 0.19 Å", "adatom's_Bader_charge_e": 0.86, "adatom's_Hirshfeld_moment_muB": 0.0, "change_in_the_work_function_eV": -0.76, "atoms_around_the_adatom_A": "W 0.00 0.00 0.00; Ir 0.00 1.93 -1.32; Ir 1.46 -0.51 -1.76; Ir -1.46 -0.51 -1.76; Ir 0.00 -2.79 -2.28; Ir 2.74 1.87 -1.48; Ir -2.74 1.87 -1.48; Ir 0.00 0.71 -3.88"}, "saddle on the terrace": {"energy_over_the_terrace_site_eV": 0.664, "nearest_neighbours_A": "1 Ir at 2.28, 1 Ir at 2.29", "distance_beyond_the_edge's_row_A": -3.37, "height_over_the_edge's_row_A": 1.76, "most_displaced_atom_of_the_slab": "Ir, by 0.25 Å", "adatom's_Bader_charge_e": 0.85, "adatom's_Hirshfeld_moment_muB": 0.0, "change_in_the_work_function_eV": -0.69, "adatom's_rough_share_of_the_motion_along_the_path": 0.87, "atoms_around_the_adatom_A": "W 0.00 0.00 0.00; Ir -0.80 1.61 -1.40; Ir 0.80 -1.04 -1.88; Ir 1.98 1.35 -1.31; Ir -2.02 -0.87 -1.77; Ir 0.66 3.71 -1.13; Ir -0.69 0.27 -3.89; Ir 3.43 -0.89 -1.89; Ir -0.69 -3.22 -2.31; Ir -3.45 1.44 -1.50"}, "site at the brink": {"energy_over_the_terrace_site_eV": 0.37, "nearest_neighbours_A": "2 Ir at 2.33, 1 Ir at 2.39", "distance_beyond_the_edge's_row_A": -0.48, "height_over_the_edge's_row_A": 1.81, "most_displaced_atom_of_the_slab": "Ir, by 0.25 Å", "adatom's_Bader_charge_e": 0.79, "adatom's_Hirshfeld_moment_muB": 0.0, "change_in_the_work_function_eV": -0.72, "atoms_around_the_adatom_A": "W 0.00 0.00 0.00; Ir -1.49 0.80 -1.60; Ir 1.49 0.80 -1.60; Ir 0.00 -1.54 -1.83; Ir -2.75 -1.47 -2.05; Ir 2.75 -1.46 -2.05; Ir 0.00 2.08 -3.58"}, "saddle of the descent by a hop": {"energy_over_the_terrace_site_eV": 0.907, "nearest_neighbours_A": "2 Ir at 2.28", "distance_beyond_the_edge's_row_A": 0.71, "height_over_the_edge's_row_A": 1.7, "most_displaced_atom_of_the_slab": "Ir, by 0.13 Å", "adatom's_Bader_charge_e": 0.68, "adatom's_Hirshfeld_moment_muB": 1.14, "cell's_moment_muB": 0.61, "change_in_the_work_function_eV": -0.78, "adatom's_rough_share_of_the_motion_along_the_path": 0.98, "atoms_around_the_adatom_A": "W 0.00 0.00 0.00; Ir 1.46 -0.38 -1.71; Ir -1.46 -0.38 -1.71; Ir 0.00 -2.62 -2.13; Ir 0.00 0.91 -3.67; Ir 2.74 -2.65 -2.14; Ir -2.74 -2.65 -2.14"}, "saddle of the descent by exchange": {"energy_over_the_terrace_site_eV": 0.741, "nearest_neighbours_A": "1 Ir at 2.27, 1 Ir at 2.32, 1 Ir at 2.55", "distance_beyond_the_edge's_row_A": -0.82, "height_over_the_edge's_row_A": 1.65, "most_displaced_atom_of_the_slab": "Ir, by 0.44 Å", "adatom's_Bader_charge_e": 0.83, "adatom's_Hirshfeld_moment_muB": 0.0, "change_in_the_work_function_eV": -0.62, "adatom's_rough_share_of_the_motion_along_the_path": 0.8, "atoms_around_the_adatom_A": "W 0.00 0.00 0.00; Ir -0.99 1.49 -1.40; Ir 0.67 -1.28 -1.81; Ir 1.90 1.03 -1.35; Ir -2.13 -1.10 -1.74; Ir -0.79 0.06 -3.79; Ir 3.31 -1.16 -1.83; Ir -3.57 1.15 -1.49; Ir 0.55 2.40 -3.35; Ir -0.79 -3.44 -2.24"}, "site at the step's foot": {"energy_over_the_terrace_site_eV": -1.123, "nearest_neighbours_A": "1 Ir at 2.46, 1 Ir at 2.54, 3 Ir at 2.55", "distance_beyond_the_edge's_row_A": 2.3, "height_over_the_edge's_row_A": -0.09, "most_displaced_atom_of_the_slab": "Ir, by 0.17 Å", "adatom's_Bader_charge_e": 1.0, "adatom's_Hirshfeld_moment_muB": 0.0, "change_in_the_work_function_eV": -0.22, "atoms_around_the_adatom_A": "W 0.00 0.00 0.00; Ir 0.00 -1.00 -2.25; Ir -1.37 1.31 -1.70; Ir 1.38 1.31 -1.70; Ir -1.37 -2.14 -0.27; Ir 1.37 -2.14 -0.27; Ir -2.75 -0.97 -2.19; Ir 2.75 -0.97 -2.19; Ir 0.00 3.64 -1.43"}, "saddle along the step's foot": {"energy_over_the_terrace_site_eV": -0.086, "nearest_neighbours_A": "1 Ir at 2.34, 1 Ir at 2.40, 1 Ir at 2.49, 1 Ir at 2.58", "distance_beyond_the_edge's_row_A": 1.73, "height_over_the_edge's_row_A": -0.23, "most_displaced_atom_of_the_slab": "Ir, by 0.84 Å", "adatom's_Bader_charge_e": 1.07, "adatom's_Hirshfeld_moment_muB": 0.01, "cell's_moment_muB": 0.32, "change_in_the_work_function_eV": -0.08, "adatom's_rough_share_of_the_motion_along_the_path": 0.24, "atoms_around_the_adatom_A": "W 0.00 0.00 0.00; Ir 0.42 -2.21 0.61; Ir -1.14 -0.48 -2.06; Ir 0.32 1.94 -1.54; Ir 1.68 -0.45 -1.90; Ir -2.27 -1.66 -0.04; Ir -2.41 1.88 -1.61; Ir 2.98 -1.78 -0.01; Ir 0.32 -2.78 -2.38; Ir 3.04 1.89 -1.63; Ir 0.31 0.69 -4.05; Ir -1.11 -4.01 -0.41"}, "rearranged structure": {"energy_over_the_terrace_site_eV": -1.398, "nearest_neighbours_A": "1 Ir at 2.44, 1 Ir at 2.56, 1 Ir at 2.61, 1 Ir at 2.64, 1 Ir at 2.68, 1 Ir at 2.71, 1 Ir at 2.73, 1 Ir at 2.81", "distance_beyond_the_edge's_row_A": 0.14, "height_over_the_edge's_row_A": -0.01, "most_displaced_atom_of_the_slab": "Ir, by 2.53 Å, with its neighbours 1 W at 2.44, 1 Ir at 2.54, 1 Ir at 2.63, 1 Ir at 2.69 Å", "adatom's_Bader_charge_e": 1.22, "adatom's_Hirshfeld_moment_muB": 0.0, "change_in_the_work_function_eV": -0.11, "atoms_around_the_adatom_A": "W 0.00 0.00 0.00; Ir 1.27 2.03 0.46; Ir -1.33 1.16 -1.86; Ir 0.04 -1.18 -2.32; Ir 1.40 1.15 -1.92; Ir -2.67 -0.13 -0.01; Ir 1.40 -2.29 -0.35; Ir -1.33 -2.36 -0.35; Ir 2.81 -0.05 0.01; Ir -2.67 -1.18 -2.36; Ir 0.05 3.47 -1.47; Ir 2.76 -1.19 -2.37"}}, "clean_surface": {"work_function_eV": {"r²SCAN+rVV10": 5.41, "PBEsol": 5.41, "RPBE": 5.15}}, "free_atom": {"moment_muB": {"r²SCAN+rVV10": 6.0, "PBEsol": 6.0, "RPBE": 6.0}, "note": "Each is that method's lowest state, while the real atom has 4 unpaired electrons (by ASE's table)."}, "notes_on_the_results": {"doubts": ["The search in r²SCAN+rVV10 and RPBE ended with a site or path that DFT hadn't converged and that might change a barrier.", "The search met a structure in which the atom has gone beneath the surface, or displaced or reacted with its atoms, and which is 0.28 eV lower in r²SCAN+rVV10 and 0.37 eV lower in RPBE. So any barriers are those of a metastable adatom. In r²SCAN+rVV10 that structure is the exchange's end.", "For the clean slab, the program warned in r²SCAN+rVV10 that it couldn't rule out a lower magnetic state.", "For the site at the step's foot, the program warned in r²SCAN+rVV10 that it couldn't confirm the electronic state as the lowest."]}, "run_times": ["r²SCAN+rVV10 relaxation of a bulk metal in the DFT code (1 atoms): 12 s on 8 vCPUs (AMD EPYC).", "r²SCAN+rVV10 relaxation of a clean slab (96 atoms): 2,454 s on 16 vCPUs (AMD EPYC).", "search for sites and paths on the learned potential PET-MAD-S v1.6.0 (97 atoms): 462 s on 8 vCPUs (AMD EPYC).", "r²SCAN+rVV10 single points that steer the search in the DFT code, 7 runs (97 atoms): 25 to 51 s each on one H100.", "r²SCAN+rVV10 single points that steer the search in the DFT code (97 atoms): 577 s on 16 vCPUs (Intel Xeon 6975P-C).", "search for sites and paths on the learned potential PET-OMAD-S v1.0.0, corrected to the DFT points so far, 12 runs (97 atoms): 135 to 493 s each on 8 vCPUs (AMD EPYC, Intel Xeon).", "r²SCAN+rVV10 points that settle a minimum, and its search for lower states, in the DFT code, 5 runs (97 atoms): 108 to 141 s each on one H100.", "r²SCAN+rVV10 points that settle a saddle, and its search for lower states, in the DFT code, 5 runs (97 atoms): 157 to 411 s each on one H100.", "r²SCAN+rVV10 single point of a clean slab, with the search for lower states, in the DFT code (96 atoms): 2,422 s on 16 vCPUs (AMD EPYC).", "r²SCAN+rVV10 states of a free atom in the DFT code (1 atoms): 43 s on 8 vCPUs (AMD EPYC).", "r²SCAN+rVV10 single points for the adatom's vibrations in the DFT code, 4 runs (97 atoms): 36 to 75 s each on one H100.", "PBEsol relaxation of a bulk metal in the DFT code (1 atoms): 8 s on 8 vCPUs (AMD EPYC).", "PBEsol relaxation of a clean slab, 2 runs (96 atoms): 67 to 348 s each on 16 vCPUs (AMD EPYC).", "PBEsol single point of a clean slab, with the search for lower states, in the DFT code (96 atoms): 370 s on 16 vCPUs (AMD EPYC).", "PBEsol states of a free atom in the DFT code (1 atoms): 13 s on 8 vCPUs (AMD EPYC).", "PBEsol points that settle a minimum, and its search for lower states, in the DFT code, 3 runs (97 atoms): 44 to 56 s each on one H100.", "PBEsol points that settle a saddle, and its search for lower states, in the DFT code, 4 runs (97 atoms): 47 to 77 s each on one H100.", "RPBE relaxation of a bulk metal in the DFT code (1 atoms): 9 s on 8 vCPUs (AMD EPYC).", "RPBE relaxation of a clean slab, 2 runs (96 atoms): 52 to 372 s each on 16 vCPUs (AMD EPYC).", "RPBE single point of a clean slab, with the search for lower states, in the DFT code (96 atoms): 360 s on 16 vCPUs (AMD EPYC).", "RPBE states of a free atom in the DFT code (1 atoms): 13 s on 8 vCPUs (AMD EPYC).", "RPBE points that settle a minimum, and its search for lower states, in the DFT code, 4 runs (97 atoms): 36 to 48 s each on one H100.", "RPBE points that settle a saddle, and its search for lower states, in the DFT code, 7 runs (97 atoms): 47 to 183 s each on one H100.", "RPBE single points that steer the search in the DFT code, 4 runs (97 atoms): 16 to 21 s each on one H100."]}